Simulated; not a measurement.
{"formula": "NaPuBe2H8", "space_group": "P-3", "property": "plasma frequency and Fermi velocity", "method": {"name": "r²SCAN", "program": "The DFT code and BoltzTraP2 26.3.1", "known_error": "In our tests on 28 metals, its plasma frequencies missed the measured ones by 13% in the median and were mostly too high, most of all in the magnets Fe and FeSn, at 1.7 and 2.6 times the measured."}, "notes": ["BoltzTraP2 interpolated the bands from 872 irreducible k-points. The sums over the Fermi surface are at 300 K, without spin–orbit coupling. The plasma frequency is Drude's, unscreened. All electrons are taken to have one mean free path λ, which isn't calculated. Correlations that make electrons heavier are left out.", "In reality an actinide's 5f bands are much changed by spin–orbit coupling and by correlation, which are left out, so these figures are only a rough guide wherever those bands reach the Fermi level.", "These are the figures of the magnetic order that is given, and can change much with that order.", "The remaining notes are on the crystal's structure and ground state.", "A partly filled 5f shell has several states in r²SCAN, and a calculation can end in one that is up to 0.1 eV per atom above the lowest, with another gap and another ranking of the magnetic orders. In our tests, r²SCAN's volumes for metals with moments on plutonium ran from 6% too small to 10% too large.", "The ground state's moments on plutonium are the spins alone, without the orbital moments that spin–orbit coupling brings. The real moments on plutonium, and their order, may be quite different, and in many such metals they vanish.", "DFT can miss strong correlation in the 5f bands of plutonium, so the real states at the Fermi level may be quite different.", "r²SCAN can give a metal moments that are too large, or that the real one lacks, and can choose the wrong order."], "caution": "Some of these results are doubtful; see the notes after them.", "structure": {"cell": {"a": 4.505, "c": 7.181}, "sites": [["Na", "1a", 0, 0, 0], ["Pu", "1b", 0, 0, 0.5], ["Be", "2d", "1/3", "2/3", 0.2949], ["H", "2d", "1/3", "2/3", 0.4996], ["H", "6g", 0.0898, 0.3292, 0.2437]], "relaxed_in": "r²SCAN", "starting_structure": "a calculated one from the Alexandria database"}, "values": {"plasma_frequency_eV": 0.28, "rms_fermi_velocity_1e5_m_per_s": 1.28, "resistivity_times_mean_free_path_1e-16_ohm_m2": null, "lowest_plasma_frequency_eV": 0.1, "highest_plasma_frequency_eV": 0.34, "resistivity_times_mean_free_path_along_best_axis_1e-16_ohm_m2": 775, "resistivity_times_mean_free_path_along_worst_axis_1e-16_ohm_m2": null, "spin_polarisation_of_current_percent": 100}, "ground_state": {"method": "r²SCAN", "program": "dft", "energy_above_hull_meV_per_atom": 24, "magnetic_order": "ferromagnetic", "kind_of_order_is_decided_in_this_method": false}, "notes_on_the_results": {"notes": ["The plasma frequency is 0.34 eV in the ab plane and 0.10 along c, with a root mean square of 0.28.", "The resistivity times λ is 775 × 10⁻¹⁶ Ω m² in the ab plane and 2500 along c, with a harmonic mean of 1000. A product of over 999 isn't given as a value, since it is only rough, and the k-mesh's noise can make it far too low.", "The mean plasma frequency is 0.28 eV for the majority spin and 0.00 eV for the minority spin, which add in squares. In these sums the two spins have 0.02 and 0.00 states per eV and atom. With one relaxation time, the current's spin polarisation is 100%, in favour of the majority spin.", "A plasma frequency under 0.2 eV may be mostly the k-mesh's noise.", "In this method it has few carriers, whose number rests on a slight overlap of the bands, so these figures are only rough.", "The remaining notes are on the crystal's structure and ground state.", "The magnetic order is undecided, since the lowest states are too close to rank with confidence.", "The ground state's bands, in r²SCAN, touch or overlap only slightly, and that functional can close a real gap.", "Spin–orbit coupling takes the ground state's density of states at the Fermi level from 0.03 to 0.26 per eV per atom."]}, "run_times": {"this_property": ["r²SCAN single point with band energies, 5 runs (12 atoms, 900 k-points, spin-polarised): from 15 s (bands at 347 k-points) to 57 s (bands at 872 k-points) on 16 vCPUs, summing to 2.6 min.", "BoltzTraP2, band interpolation and Boltzmann transport, 3 runs (12 atoms, 3 bands): from 3 s (116 irreducible k-points) to 6 s (872 irreducible k-points) on 4 vCPUs (AMD EPYC), summing to 13 s.", "Together these used 42 vCPU-minutes."]}}